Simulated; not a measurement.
{"formula": "Cr5B3", "space_group": "I4/mcm", "property": "orbital make-up of the electronic states", "method": {"name": "r²SCAN, with Löwdin's projections of the states", "program": "our DFT code", "known_error": "In our tests on 61 crystals, our DFT code and VASP agreed within 0.05 eV on a centre and 1 point on a share nine times in ten, but another choice of orbitals often changes a share by 10 to 60% of itself, and typically moves a centre by 0.1 eV, or by 0.3 for an early metal's d and 0.7 for a metal's p."}, "notes": ["Our DFT code projects the states on free atoms' orbitals, made orthogonal by Löwdin's method, and our own script averages over energy, so counts and shares are approximate.", "A shell's centre is the mean energy of the middle 80% of its filled states, over all its element's atoms, and its marks are the means around their 10% and 90% points. Its count includes its share of the bonds, so a formally empty shell has one too.", "Energies are from the Fermi level, and states are counted down to −17 eV. A shell may have gaps between its marks, so its centre is a mean and needn't be a level. Weight in a distant band can pull a mark far out, and the centre too.", "Densities of states are of both spins, and are converged to about 5%, except beside narrow peaks and in dips. Those at the Fermi level are averaged over about 0.1 eV, so beside a steep edge they take in its tail.", "The rest of the states lies in shells that aren't named, such as most elements' outer s, or in no orbital, as between the atoms. Most metals' empty p shells aren't projected on, so their neighbours' counts and shares take in part of that weight.", "The remaining notes are on the crystal's structure and ground state.", "r²SCAN puts the magnetic metals Cr, Fe and Co too low in energy beside many of their compounds, so one that has been made can seem unstable, most of all where that element is among its competing phases."], "structure": {"cell": {"a": 5.41, "c": 9.862}, "sites": [["Cr", "4c", 0, 0, 0], ["Cr", "16l", 0.1714, 0.6714, 0.1459], ["B", "4a", 0, 0, 0.25], ["B", "8h", 0.382, 0.882, 0]], "relaxed_in": "r²SCAN", "starting_structure": "a calculated one from the Materials Project"}, "values": {"filled_shells": {"Cr 3d": {"electrons_per_atom": 5.1, "centre_eV": -2.87, "lower_mark_eV": -6.1, "upper_mark_eV": -0.8}, "B 2p": {"electrons_per_atom": 2.6, "centre_eV": -4.55, "lower_mark_eV": -7.8, "upper_mark_eV": -2.4}}, "states_at_the_fermi_level_per_eV_per_atom": 0.7, "mean_states_per_eV_per_atom_in_ranges_from_the_fermi_level": {"−1.5 to 0 eV": 0.42, "−0.3 to 0 eV": 0.61, "0 to 0.3 eV": 0.87, "0 to 1.5 eV": 1.13}, "shares_at_the_fermi_level_percent": {"Cr 3d": 94, "B 2p": 4, "the rest": 2}, "states_at_the_fermi_level_per_eV_per_atom_of_its_element": {"Cr 3d": 1.05, "B 2p": 0.081}}, "ground_state": {"method": "r²SCAN", "program": "our DFT code", "energy_above_hull_meV_per_atom": 39, "magnetic_order": "none"}, "notes_on_the_results": {"notes": ["Within 1.5 eV of the Fermi level the density of states, per eV and atom and averaged over about 0.1 eV, is highest (1.51) at +1.00 eV. Within 1.5 eV of the Fermi level it is lowest (0.20) at −0.90 eV."]}, "run_times": {"this_property": ["Our DFT code, r²SCAN single point with density of states (16 atoms, 8×8×8 k-mesh, 14×14×14 k-mesh for the density of states): 16 s on 16 vCPUs (AMD EPYC)."]}}